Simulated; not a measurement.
{"formula": "GdB3O6", "space_group": "C2/c", "property": "magnetic ground state among collinear orders", "method": {"name": "r²SCAN", "program": "dft", "known_error": "On compounds whose moments are Gd's in our tests, it told rightly whether a magnet has a net moment or is an antiferromagnet in 74 of 88, and gave a net moment to 14 of the 68 antiferromagnets. Its competing phases and elements may have used one too. Put on one zero, their energies agreed within 0.13 meV per atom in nine of ten, but about one magnetic run in fifty ended in another state."}, "notes": ["The moments are spins alone, and a site's is that within a sphere whose radius is about 0.4 of its atom's shortest bond.", "The gap in r²SCAN is typically 20 to 30% too narrow, by our tests."], "caution": "Some of these results are doubtful; see the notes after them.", "values": {"magnetic_order": "ferromagnetic", "kind_of_order_is_decided_in_this_method": false, "net_moment_μB_per_formula_unit": 7.0, "magnetisation_T": 0.83, "site_moments_μB": {"Gd": 6.88}}, "structure": {"cell": {"a": 9.686, "b": 8.031, "c": 6.251, "beta": 126.31}, "sites": [["Gd", "4e", 0, 0.2021, 0.25], ["B", "4e", 0, 0.7794, 0.25], ["B", "8f", 0.2255, 0.4354, 0.0879], ["O", "8f", 0.1014, 0.3136, -0.0048], ["O", "8f", 0.1048, 0.1106, 0.7079], ["O", "8f", 0.2009, 0.408, 0.5046]], "relaxed_in": "r²SCAN", "starting_structure": "a measured one from the Crystallography Open Database"}, "measured": ["The measured magnetic order is antiferromagnetic, at low temperature (quoted by Kelly et al., arXiv:2203.01658, 2022).", "A real order can be non-collinear, or repeat over a longer distance than any of the few arrangements that are calculated."], "ground_state": {"method": "r²SCAN", "program": "dft", "energy_above_hull_meV_per_atom": 2}, "notes_on_the_results": {"notes": ["The lowest orders that were compared lie within 1 meV per magnetic atom of each other, so in this method the crystal would order only below about 10 K, if at all, unless other pairs of spins couple more strongly.", "The magnetic order is undecided, since the lowest states are too close to rank with confidence. One of them has opposed spins and no net moment, and the values are for another.", "This is the lowest state found from ten collinear starts. The gap depends on the order: in r²SCAN and on the same k-points, another state, with opposed spins and no net moment, has a gap that is 0.08 eV wider."]}}